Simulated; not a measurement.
{"formula": "CaZn2P2", "space_group": "P-3m1", "property": "relaxed structure and ground state", "method": {"name": "r²SCAN+rVV10", "program": "dft", "in_general": "The crystal is relaxed with density functional theory in a plane-wave PAW code, using r²SCAN+rVV10, with spin. That is r²SCAN, a meta-GGA functional, with the nonlocal rVV10 term for dispersion forces. DFT starts from a learned potential's guess (PET-MAD or PET-OMat) where that lies near the starting structure, and from the starting structure too where the guess goes far. A few collinear magnetic orders are tried wherever a moment survives, and the relaxation keeps the starting symmetry unless such an order lowers it. All this is at 0 K, for perfectly ordered crystals, without zero-point energy, spin–orbit coupling or a Hubbard U."}, "values": {"volume_Å3_per_atom": 18.79, "density_g_per_cm3": 4.11, "formation_energy_eV_per_atom": -0.844, "cohesive_energy_eV_per_atom": 3.38, "band_gap_eV": 1.08, "least_direct_gap_eV": 1.44, "magnetic_order": "none"}, "structure": {"cell": {"a": 4, "c": 6.78}, "sites": [["Ca", "1a", 0, 0, 0], ["Zn", "2d", "1/3", "2/3", 0.3671], ["P", "2d", "1/3", "2/3", 0.7372]], "relaxed_in": "r²SCAN+rVV10", "starting_structure": "a measured one from the Crystallography Open Database", "before_relaxation": {"space_group": "P-3m1", "cell": {"a": 4.038, "c": 6.836}, "sites": [["Ca", "1a", 0, 0, 0], ["Zn", "2d", "1/3", "2/3", 0.3682], ["P", "2d", "1/3", "2/3", 0.7394]]}}, "measured": ["Measured at an unlisted temperature: a = 4.038 Å and c = 6.836 Å (Zeitschrift für Naturforschung B 32, 753, 1977; COD 7221217). The relaxed volume is 2.7% smaller. In the measured cell, the relaxed fractional coordinates put every atom within 0.02 Å of its measured place."], "notes_on_the_results": {"notes": ["Relaxed CaZn₂P₂: space group P-3m1, 5 atoms in the primitive cell, 18.79 Å³ per atom, 4.11 g/cm³", "Neighbours: Ca has 6 P at 2.92 Å [CaP₆ octahedron, angles 87 to 93°]. Zn has 4 P (3 at 2.42 and 1 at 2.51 Å) and 3 Zn at 2.93 Å [ZnP₄ tetrahedron]. P has 4 Zn (3 at 2.42 and 1 at 2.51 Å) and 3 Ca at 2.92 Å. The shortest Ca–Zn distance is 3.40 Å.", "Formation energy: −0.844 eV per atom, from fcc Ca (space group Fm-3m), hcp Zn (space group P6_3/mmc) and black P (space group Cmce; measured enthalpies usually start from red P or else from white P, which lies higher).", "Magnetism: no moments survive from a start with parallel spins.", "Band gap (r²SCAN+rVV10): 1.08 eV, indirect, from Γ to M. The least direct gap is 1.44 eV, at Γ."]}, "run_times": {"this_calculation": ["r²SCAN+rVV10 single point, 2 runs (5 atoms): 4 s (450 k-points) and 10 s (144 k-points, spin-polarised) on 4 vCPUs (Intel Xeon).", "r²SCAN+rVV10 relaxation (5 atoms, 144 k-points, 5 steps): 7 s on 4 vCPUs (Intel Xeon Platinum 8375C).", "r²SCAN+rVV10 single point with band energies, 2 runs (5 atoms, 144 k-points): 3 s (bands at 11 k-points) and 7 s (bands at 83 k-points) on 4 vCPUs.", "Together these used 2.1 vCPU-minutes."]}}